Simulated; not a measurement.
{"material": "amorphous Hf₀.₈Sc₀.₂O₁.₉ on 4H-SiC", "family": "amorphous insulators on GaN and silicon carbide", "design": {"channel": "4H-SiC", "host": "Hf", "guest": "Sc", "share": 0.2, "nitrogen": 0}, "what": "one periodic stack of amorphous Hf₀.₈Sc₀.₂O₁.₉ and 4H-SiC(0001), with two interfaces", "formula": "Hf24Sc6C120H24O69Si120", "method": "Quenched from the melt with the learned potential PET-MAD, and partly relaxed in r²SCAN with the channel's inner planes held. The barriers use this stack's line-up, HSE06 edges for the channel, and dielectric-dependent PBE0 edges for the vibrating glass. The channel is two mirrored halves, whose backs are capped with hydrogen and face each other across a gap.", "check_against_measurements": {"summary": "Barriers for holes were compared with 18 photoemission values from three groups, mostly of simple oxides on GaN. A change of insulator within one group's values was 0.63 eV off, against 1.03 eV for predicting no change, but among the metal oxides alone it was hardly better than predicting no change. Barriers for electrons failed the same check (1.6 eV off, no better than no change), and oxynitrides, the interface's own dipole and the other properties are unchecked.", "properties": {"barrier for holes": {"bar": "missed, with an error in a change of 0.63 eV, where 0.5 was allowed and predicting no change gives 1.03", "least_change_taken_as_resolved": "0.65 eV"}}, "failed": {"barrier for electrons": "an error in a change of 1.63 eV, against a bar of 0.50 and 1.60 for predicting no change"}}, "known_limit": "Against 12 measured cases on GaN and SiC, ten of this method's conduction edges were within about 0.8 eV, as often high as low. MgO's was about 3 eV too low, and that of an oxide of Al and Ti 1.5 eV too high. So a change in the barrier for electrons between insulators was no better than predicting none.", "caveats": ["By our own rule, a cell is partly crystallised if its cations' strongest Bragg peak is over half a perfect crystal's. Glassy ones have 0.15 to 0.4 of it, and some lie between.", "The hybrid's gaps of these glasses can miss those of real films by about 2 eV either way. Silica's is 9.9 eV against a measured 8.9 (Afanas'ev and Stesmans, 2000), and MgO's barriers on GaN are 2.3 eV for holes and 0.1 for electrons, against a measured 1.2 and 2.8 (Supardan and colleagues, 2019)."], "against_photoemission": "This very pair wasn't compared. In the check's HfO₂ on 4H-SiC, the insulator's conduction edge over the channel's valence edge is 0.23 eV above one group's measured value, and the barrier for holes is 0.57 eV above one group's measured value. This design may miss by another amount.", "quench_ps": 13.8, "partly_crystallised": false, "strongest_bragg_peak_of_the_cations": 0.229, "barriers_ev": {"electrons": 0.786, "holes": 2.309}, "r2scan_gap_at_one_k_point_ev": 2.685, "largest_force_left_ev_angstrom": 0.061, "structure_from_learned_potential": {"lattice_angstrom": [[9.228, 5.328, 0.0], [-9.228, 5.328, 0.0], [0.0, 0.0, 43.578]], "sites_fractional": [["Si", 0.0041, 0.5021, 0.6302], ["Si", 0.1689, 0.8367, 0.6291], ["Si", 0.0019, 0.0022, 0.6295], ["Si", 0.1735, 0.337, 0.6297], ["Si", 0.3377, 0.6695, 0.6288], ["Si", 0.334, 0.1689, 0.6275], ["Si", 0.5034, 0.5022, 0.6275], ["Si", 0.6716, 0.8364, 0.6297], ["Si", 0.4988, 0.003, 0.6298], ["Si", 0.6664, 0.3333, 0.6293], ["Si", 0.8326, 0.6653, 0.6281], ["Si", 0.8341, 0.1652, 0.6308], ["C", 0.1686, 0.6683, 0.6151], ["C", 0.3338, 0.0025, 0.6136], ["C", 0.1674, 0.1689, 0.6146], ["C", 0.3366, 0.5021, 0.614], ["C", 0.5041, 0.8371, 0.6157], ["C", 0.5015, 0.3347, 0.614], ["C", 0.6682, 0.669, 0.614], ["C", 0.8355, 0.0014, 0.6146], ["C", 0.6687, 0.1675, 0.6155], ["C", 0.8365, 0.4998, 0.6149], ["C", 0.0001, 0.8341, 0.6151], ["C", 0.0031, 0.3345, 0.6165], ["Si", 0.1666, 0.6667, 0.5715], ["Si", 0.3334, 0.0004, 0.5709], ["Si", 0.1664, 0.167, 0.5712], ["Si", 0.3336, 0.5001, 0.5709], ["Si", 0.501, 0.8343, 0.5717], ["Si", 0.5002, 0.3333, 0.5708], ["Si", 0.6668, 0.6674, 0.5709], ["Si", 0.8334, 0.0002, 0.5714], ["Si", 0.6671, 0.1666, 0.5718], ["Si", 0.8342, 0.4998, 0.5713], ["Si", 0.9999, 0.8336, 0.5714], ["Si", 0.0004, 0.3334, 0.572], ["C", 0.1667, 0.5, 0.5568], ["C", 0.3333, 0.8333, 0.5568], ["C", 0.1667, 1.0, 0.5568], ["C", 0.3333, 0.3333, 0.5568], ["C", 0.5, 0.6667, 0.5568], ["C", 0.5, 0.1667, 0.5568], ["C", 0.6667, 0.5, 0.5568], ["C", 0.8333, 0.8333, 0.5568], ["C", 0.6667, 1.0, 0.5568], ["C", 0.8333, 0.3333, 0.5568], ["C", 0.0, 0.6667, 0.5568], ["C", 0.0, 0.1667, 0.5568], ["Si", 0.1667, 0.5, 0.5133], ["Si", 0.3333, 0.8333, 0.5133], ["Si", 0.1667, 1.0, 0.5133], ["Si", 0.3333, 0.3333, 0.5133], ["Si", 0.5, 0.6667, 0.5133], ["Si", 0.5, 0.1667, 0.5133], ["Si", 0.6667, 0.5, 0.5133], ["Si", 0.8333, 0.8333, 0.5133], ["Si", 0.6667, 1.0, 0.5133], ["Si", 0.8333, 0.3333, 0.5133], ["Si", 0.0, 0.6667, 0.5133], ["Si", 0.0, 0.1667, 0.5133], ["C", 0.1667, 0.6667, 0.4988], ["C", 0.3333, 0.0, 0.4988], ["C", 0.1667, 0.1667, 0.4988], ["C", 0.3333, 0.5, 0.4988], ["C", 0.5, 0.8333, 0.4988], ["C", 0.5, 0.3333, 0.4988], ["C", 0.6667, 0.6667, 0.4988], ["C", 0.8333, 0.0, 0.4988], ["C", 0.6667, 0.1667, 0.4988], ["C", 0.8333, 0.5, 0.4988], ["C", 0.0, 0.8333, 0.4988], ["C", 0.0, 0.3333, 0.4988], ["Si", 0.1667, 0.6667, 0.4555], ["Si", 0.3333, 0.0, 0.4555], ["Si", 0.1667, 0.1667, 0.4555], ["Si", 0.3333, 0.5, 0.4555], ["Si", 0.5, 0.8333, 0.4555], ["Si", 0.5, 0.3333, 0.4555], ["Si", 0.6667, 0.6667, 0.4555], ["Si", 0.8333, 0.0, 0.4555], ["Si", 0.6667, 0.1667, 0.4555], ["Si", 0.8333, 0.5, 0.4555], ["Si", 0.0, 0.8333, 0.4555], ["Si", 0.0, 0.3333, 0.4555], ["C", 1.0, 0.5, 0.4412], ["C", 0.1667, 0.8333, 0.4412], ["C", 0.0, 0.0, 0.4412], ["C", 0.1667, 0.3333, 0.4412], ["C", 0.3333, 0.6667, 0.4412], ["C", 0.3333, 0.1667, 0.4412], ["C", 0.5, 0.5, 0.4412], ["C", 0.6667, 0.8333, 0.4412], ["C", 0.5, 1.0, 0.4412], ["C", 0.6667, 0.3333, 0.4412], ["C", 0.8333, 0.6667, 0.4412], ["C", 0.8333, 0.1667, 0.4412], ["Si", 1.0, 0.5, 0.3977], ["Si", 0.1667, 0.8333, 0.3977], ["Si", 0.0, 0.0, 0.3977], ["Si", 0.1667, 0.3333, 0.3977], ["Si", 0.3333, 0.6667, 0.3977], ["Si", 0.3333, 0.1667, 0.3977], ["Si", 0.5, 0.5, 0.3977], ["Si", 0.6667, 0.8333, 0.3977], ["Si", 0.5, 1.0, 0.3977], ["Si", 0.6667, 0.3333, 0.3977], ["Si", 0.8333, 0.6667, 0.3977], ["Si", 0.8333, 0.1667, 0.3977], ["C", 0.1667, 0.6667, 0.3833], ["C", 0.3333, 0.0, 0.3833], ["C", 0.1667, 0.1667, 0.3833], ["C", 0.3333, 0.5, 0.3833], ["C", 0.5, 0.8333, 0.3833], ["C", 0.5, 0.3333, 0.3833], ["C", 0.6667, 0.6667, 0.3833], ["C", 0.8333, 0.0, 0.3833], ["C", 0.6667, 0.1667, 0.3833], ["C", 0.8333, 0.5, 0.3833], ["C", 0.0, 0.8333, 0.3833], ["C", 0.0, 0.3333, 0.3833], ["H", 0.1667, 0.6667, 0.3587], ["H", 0.3333, 0.0, 0.3587], ["H", 0.1667, 0.1667, 0.3587], ["H", 0.3333, 0.5, 0.3587], ["H", 0.5, 0.8333, 0.3587], ["H", 0.5, 0.3333, 0.3587], ["H", 0.6667, 0.6667, 0.3587], ["H", 0.8333, 0.0, 0.3587], ["H", 0.6667, 0.1667, 0.3587], ["H", 0.8333, 0.5, 0.3587], ["H", 0.0, 0.8333, 0.3587], ["H", 0.0, 0.3333, 0.3587], ["Si", 0.9989, 0.5018, 0.9993], ["Si", 0.1635, 0.8324, 0.9995], ["Si", 0.9931, 0.0003, 1.0], ["Si", 0.1613, 0.3314, 0.0003], ["Si", 0.3312, 0.6681, 0.9995], ["Si", 0.3304, 0.1675, 0.0019], ["Si", 0.4996, 0.4984, 0.9995], ["Si", 0.6633, 0.833, 0.0002], ["Si", 0.4975, 0.9998, 0.0005], ["Si", 0.6615, 0.3306, 0.0003], ["Si", 0.8278, 0.665, 0.9997], ["Si", 0.8276, 0.1662, 0.0017], ["C", 0.1651, 0.6673, 0.0143], ["C", 0.3294, 0.9986, 0.0144], ["C", 0.1617, 0.166, 0.0145], ["C", 0.3307, 0.4997, 0.0128], ["C", 0.4963, 0.8322, 0.0143], ["C", 0.4972, 0.3328, 0.0154], ["C", 0.6643, 0.666, 0.0145], ["C", 0.829, 0.9996, 0.0154], ["C", 0.6618, 0.1656, 0.015], ["C", 0.8315, 0.5, 0.0136], ["C", 0.9964, 0.8328, 0.013], ["C", 0.9975, 0.335, 0.0145], ["Si", 0.1666, 0.6669, 0.0577], ["Si", 0.3326, 0.9994, 0.0578], ["Si", 0.1655, 0.1667, 0.0579], ["Si", 0.333, 0.5001, 0.0573], ["Si", 0.4992, 0.8329, 0.0577], ["Si", 0.4998, 0.3335, 0.0581], ["Si", 0.6665, 0.6664, 0.0577], ["Si", 0.8326, 0.9997, 0.0581], ["Si", 0.6656, 0.1664, 0.058], ["Si", 0.8332, 0.5002, 0.0574], ["Si", 0.9992, 0.8331, 0.0573], ["Si", 0.9999, 0.334, 0.0578], ["C", 0.1667, 0.5, 0.0721], ["C", 0.3333, 0.8333, 0.0721], ["C", 0.1667, 1.0, 0.0721], ["C", 0.3333, 0.3333, 0.0721], ["C", 0.5, 0.6667, 0.0721], ["C", 0.5, 0.1667, 0.0721], ["C", 0.6667, 0.5, 0.0721], ["C", 0.8333, 0.8333, 0.0721], ["C", 0.6667, 1.0, 0.0721], ["C", 0.8333, 0.3333, 0.0721], ["C", 0.0, 0.6667, 0.0721], ["C", 0.0, 0.1667, 0.0721], ["Si", 0.1667, 0.5, 0.1156], ["Si", 0.3333, 0.8333, 0.1156], ["Si", 0.1667, 1.0, 0.1156], ["Si", 0.3333, 0.3333, 0.1156], ["Si", 0.5, 0.6667, 0.1156], ["Si", 0.5, 0.1667, 0.1156], ["Si", 0.6667, 0.5, 0.1156], ["Si", 0.8333, 0.8333, 0.1156], ["Si", 0.6667, 1.0, 0.1156], ["Si", 0.8333, 0.3333, 0.1156], ["Si", 0.0, 0.6667, 0.1156], ["Si", 0.0, 0.1667, 0.1156], ["C", 0.1667, 0.6667, 0.13], ["C", 0.3333, 0.0, 0.13], ["C", 0.1667, 0.1667, 0.13], ["C", 0.3333, 0.5, 0.13], ["C", 0.5, 0.8333, 0.13], ["C", 0.5, 0.3333, 0.13], ["C", 0.6667, 0.6667, 0.13], ["C", 0.8333, 0.0, 0.13], ["C", 0.6667, 0.1667, 0.13], ["C", 0.8333, 0.5, 0.13], ["C", 0.0, 0.8333, 0.13], ["C", 0.0, 0.3333, 0.13], ["Si", 0.1667, 0.6667, 0.1733], ["Si", 0.3333, 0.0, 0.1733], ["Si", 0.1667, 0.1667, 0.1733], ["Si", 0.3333, 0.5, 0.1733], ["Si", 0.5, 0.8333, 0.1733], ["Si", 0.5, 0.3333, 0.1733], ["Si", 0.6667, 0.6667, 0.1733], ["Si", 0.8333, 0.0, 0.1733], ["Si", 0.6667, 0.1667, 0.1733], ["Si", 0.8333, 0.5, 0.1733], ["Si", 0.0, 0.8333, 0.1733], ["Si", 0.0, 0.3333, 0.1733], ["C", 1.0, 0.5, 0.1877], ["C", 0.1667, 0.8333, 0.1877], ["C", 0.0, 0.0, 0.1877], ["C", 0.1667, 0.3333, 0.1877], ["C", 0.3333, 0.6667, 0.1877], ["C", 0.3333, 0.1667, 0.1877], ["C", 0.5, 0.5, 0.1877], ["C", 0.6667, 0.8333, 0.1877], ["C", 0.5, 1.0, 0.1877], ["C", 0.6667, 0.3333, 0.1877], ["C", 0.8333, 0.6667, 0.1877], ["C", 0.8333, 0.1667, 0.1877], ["Si", 1.0, 0.5, 0.2311], ["Si", 0.1667, 0.8333, 0.2311], ["Si", 0.0, 0.0, 0.2311], ["Si", 0.1667, 0.3333, 0.2311], ["Si", 0.3333, 0.6667, 0.2311], ["Si", 0.3333, 0.1667, 0.2311], ["Si", 0.5, 0.5, 0.2311], ["Si", 0.6667, 0.8333, 0.2311], ["Si", 0.5, 1.0, 0.2311], ["Si", 0.6667, 0.3333, 0.2311], ["Si", 0.8333, 0.6667, 0.2311], ["Si", 0.8333, 0.1667, 0.2311], ["C", 0.1667, 0.6667, 0.2456], ["C", 0.3333, 0.0, 0.2456], ["C", 0.1667, 0.1667, 0.2456], ["C", 0.3333, 0.5, 0.2456], ["C", 0.5, 0.8333, 0.2456], ["C", 0.5, 0.3333, 0.2456], ["C", 0.6667, 0.6667, 0.2456], ["C", 0.8333, 0.0, 0.2456], ["C", 0.6667, 0.1667, 0.2456], ["C", 0.8333, 0.5, 0.2456], ["C", 0.0, 0.8333, 0.2456], ["C", 0.0, 0.3333, 0.2456], ["H", 0.1667, 0.6667, 0.2701], ["H", 0.3333, 0.0, 0.2701], ["H", 0.1667, 0.1667, 0.2701], ["H", 0.3333, 0.5, 0.2701], ["H", 0.5, 0.8333, 0.2701], ["H", 0.5, 0.3333, 0.2701], ["H", 0.6667, 0.6667, 0.2701], ["H", 0.8333, 0.0, 0.2701], ["H", 0.6667, 0.1667, 0.2701], ["H", 0.8333, 0.5, 0.2701], ["H", 0.0, 0.8333, 0.2701], ["H", 0.0, 0.3333, 0.2701], ["Hf", 0.5946, 0.1169, 0.8166], ["O", 0.6894, 0.8347, 0.6679], ["Sc", 0.7595, 0.7964, 0.9295], ["O", 0.9889, 0.3301, 0.9097], ["O", 0.9326, 0.651, 0.8291], ["Hf", 0.6368, 0.4581, 0.9324], ["O", 0.2288, 0.3809, 0.7258], ["O", 0.3248, 0.1706, 0.9648], ["O", 0.0152, 0.5171, 0.9614], ["Sc", 0.1944, 0.53, 0.6932], ["O", 0.6637, 0.34, 0.6665], ["O", 0.4122, 0.8546, 0.8909], ["O", 0.4065, 0.0401, 0.7839], ["O", 0.1774, 0.851, 0.6661], ["O", 0.3257, 0.3654, 0.779], ["O", 0.1619, 0.8228, 0.9611], ["Sc", 0.3034, 0.9575, 0.8641], ["Hf", 0.3274, 0.007, 0.6929], ["Hf", 0.3578, 0.2282, 0.8086], ["O", 0.109, 0.7918, 0.7818], ["O", 0.9761, 0.1618, 0.8547], ["O", 0.829, 0.6318, 0.7211], ["O", 0.7872, 0.8488, 0.7228], ["Hf", 0.2976, 0.8407, 0.757], ["Hf", 0.9667, 0.9872, 0.8737], ["O", 0.4695, 0.3362, 0.9032], ["O", 0.1575, 0.6609, 0.9098], ["O", 0.5507, 0.6943, 0.781], ["Sc", 0.0173, 0.8708, 0.8138], ["O", 0.2933, 0.9959, 0.9103], ["O", 0.6917, 0.1478, 0.7754], ["Hf", 0.9394, 0.3129, 0.8634], ["Hf", 0.3641, 0.3506, 0.6965], ["O", 0.8355, 0.1512, 0.6681], ["Hf", 0.1193, 0.2173, 0.7596], ["O", 0.0453, 0.0349, 0.7317], ["Hf", 0.3444, 0.8576, 0.9339], ["O", 0.23, 0.7737, 0.841], ["O", 0.9005, 0.4822, 0.7842], ["Hf", 0.6333, 0.7763, 0.8209], ["O", 0.8271, 0.1689, 0.9647], ["Hf", 0.9818, 0.6749, 0.928], ["O", 0.7475, 0.3366, 0.7287], ["Hf", 0.1658, 0.4901, 0.9329], ["Hf", 0.7567, 0.5453, 0.8024], ["O", 0.8415, 0.7443, 0.782], ["O", 0.4869, 0.9896, 0.963], ["O", 0.1982, 0.3523, 0.6679], ["Hf", 0.9645, 0.8195, 0.7417], ["O", 0.0439, 0.3255, 0.783], ["O", 0.8181, 0.9844, 0.9066], ["Hf", 0.4825, 0.4982, 0.8701], ["O", 0.1669, 0.8608, 0.7261], ["O", 0.6284, 0.6199, 0.9052], ["Hf", 0.373, 0.5619, 0.7585], ["Sc", 0.5398, 0.1862, 0.7486], ["O", 0.8223, 0.6611, 0.9605], ["O", 0.1278, 0.9715, 0.8533], ["O", 0.9358, 0.1982, 0.7303], ["O", 0.0086, 0.5028, 0.6695], ["O", 0.8437, 0.8736, 0.8372], ["O", 0.4371, 0.1277, 0.8412], ["Hf", 0.8861, 0.0383, 0.6983], ["O", 0.4806, 0.0082, 0.6666], ["O", 0.101, 0.4967, 0.8468], ["O", 0.3368, 0.6612, 0.666], ["O", 0.005, 0.0114, 0.6671], ["O", 0.4502, 0.9902, 0.7278], ["O", 0.3208, 0.6704, 0.9605], ["O", 0.4614, 0.6629, 0.8502], ["O", 0.5774, 0.3303, 0.7929], ["O", 0.9491, 0.8214, 0.907], ["O", 0.9818, 0.0068, 0.9625], ["O", 0.6622, 0.8307, 0.9634], ["O", 0.655, 0.3317, 0.9634], ["Hf", 0.8697, 0.3018, 0.7593], ["O", 0.5963, 0.9393, 0.8258], ["Hf", 0.9484, 0.1431, 0.935], ["O", 0.7593, 0.2639, 0.8422], ["O", 0.8144, 0.6466, 0.6656], ["O", 0.8222, 0.504, 0.911], ["Hf", 0.2917, 0.6635, 0.8691], ["Hf", 0.6799, 0.6733, 0.6961], ["O", 0.5039, 0.5422, 0.7228], ["O", 0.1475, 0.3278, 0.9614], ["O", 0.6343, 0.573, 0.8349], ["Hf", 0.2937, 0.1722, 0.9217], ["O", 0.1115, 0.1465, 0.9068], ["O", 0.3501, 0.33, 0.8449], ["O", 0.5112, 0.4948, 0.9627], ["O", 0.304, 0.5122, 0.8982], ["O", 0.2898, 0.662, 0.73], ["Hf", 0.0883, 0.6119, 0.8088], ["O", 0.1466, 0.0887, 0.7929], ["Sc", 0.8222, 0.4711, 0.692], ["O", 0.3918, 0.208, 0.7219], ["O", 0.5098, 0.5039, 0.6659], ["O", 0.2735, 0.6629, 0.7861], ["O", 0.3322, 0.1763, 0.6658]]}, "structure_after_r2scan": {"lattice_angstrom": [[9.228, 5.328, 0.0], [-9.228, 5.328, 0.0], [0.0, 0.0, 43.578]], "sites_fractional": [["Si", 0.0045, 0.5011, 0.6298], ["Si", 0.1692, 0.8361, 0.6288], ["Si", 0.0023, 0.0014, 0.6291], ["Si", 0.1739, 0.336, 0.6293], ["Si", 0.3372, 0.6682, 0.6286], ["Si", 0.3342, 0.1677, 0.6273], ["Si", 0.5036, 0.5012, 0.6272], ["Si", 0.6719, 0.8354, 0.6295], ["Si", 0.4992, 0.0022, 0.6294], ["Si", 0.6669, 0.3325, 0.629], ["Si", 0.8331, 0.6643, 0.6279], ["Si", 0.8344, 0.1641, 0.6305], ["C", 0.1688, 0.6678, 0.615], ["C", 0.3342, 0.0017, 0.6135], ["C", 0.1679, 0.168, 0.6144], ["C", 0.3369, 0.5015, 0.6139], ["C", 0.504, 0.836, 0.6156], ["C", 0.5018, 0.3339, 0.6139], ["C", 0.6686, 0.6681, 0.614], ["C", 0.8357, 0.0006, 0.6144], ["C", 0.669, 0.1668, 0.6154], ["C", 0.8368, 0.4991, 0.6148], ["C", 0.0003, 0.8332, 0.615], ["C", 0.0034, 0.3335, 0.6163], ["Si", 0.1666, 0.6667, 0.5714], ["Si", 0.3334, 0.0003, 0.5708], ["Si", 0.1665, 0.1669, 0.5711], ["Si", 0.3337, 0.5, 0.5709], ["Si", 0.501, 0.834, 0.5717], ["Si", 0.5003, 0.3331, 0.5708], ["Si", 0.6668, 0.6672, 0.5709], ["Si", 0.8334, 1.0, 0.5713], ["Si", 0.6671, 0.1664, 0.5717], ["Si", 0.8343, 0.4996, 0.5713], ["Si", 0.9999, 0.8334, 0.5714], ["Si", 0.0005, 0.3332, 0.5719], ["C", 0.1667, 0.5, 0.5568], ["C", 0.3333, 0.8333, 0.5568], ["C", 0.1667, 1.0, 0.5568], ["C", 0.3333, 0.3333, 0.5568], ["C", 0.5, 0.6667, 0.5568], ["C", 0.5, 0.1667, 0.5568], ["C", 0.6667, 0.5, 0.5568], ["C", 0.8333, 0.8333, 0.5568], ["C", 0.6667, 1.0, 0.5568], ["C", 0.8333, 0.3333, 0.5568], ["C", 0.0, 0.6667, 0.5568], ["C", 0.0, 0.1667, 0.5568], ["Si", 0.1667, 0.5, 0.5133], ["Si", 0.3333, 0.8333, 0.5133], ["Si", 0.1667, 1.0, 0.5133], ["Si", 0.3333, 0.3333, 0.5133], ["Si", 0.5, 0.6667, 0.5133], ["Si", 0.5, 0.1667, 0.5133], ["Si", 0.6667, 0.5, 0.5133], ["Si", 0.8333, 0.8333, 0.5133], ["Si", 0.6667, 1.0, 0.5133], ["Si", 0.8333, 0.3333, 0.5133], ["Si", 0.0, 0.6667, 0.5133], ["Si", 0.0, 0.1667, 0.5133], ["C", 0.1667, 0.6667, 0.4988], ["C", 0.3333, 0.0, 0.4988], ["C", 0.1667, 0.1667, 0.4988], ["C", 0.3333, 0.5, 0.4988], ["C", 0.5, 0.8333, 0.4988], ["C", 0.5, 0.3333, 0.4988], ["C", 0.6667, 0.6667, 0.4988], ["C", 0.8333, 0.0, 0.4988], ["C", 0.6667, 0.1667, 0.4988], ["C", 0.8333, 0.5, 0.4988], ["C", 0.0, 0.8333, 0.4988], ["C", 0.0, 0.3333, 0.4988], ["Si", 0.1667, 0.6667, 0.4555], ["Si", 0.3333, 0.0, 0.4555], ["Si", 0.1667, 0.1667, 0.4555], ["Si", 0.3333, 0.5, 0.4555], ["Si", 0.5, 0.8333, 0.4555], ["Si", 0.5, 0.3333, 0.4555], ["Si", 0.6667, 0.6667, 0.4555], ["Si", 0.8333, 0.0, 0.4555], ["Si", 0.6667, 0.1667, 0.4555], ["Si", 0.8333, 0.5, 0.4555], ["Si", 0.0, 0.8333, 0.4555], ["Si", 0.0, 0.3333, 0.4555], ["C", 1.0, 0.5, 0.4412], ["C", 0.1667, 0.8333, 0.4412], ["C", 0.0, 0.0, 0.4412], ["C", 0.1667, 0.3333, 0.4412], ["C", 0.3333, 0.6667, 0.4412], ["C", 0.3333, 0.1667, 0.4412], ["C", 0.5, 0.5, 0.4412], ["C", 0.6667, 0.8333, 0.4412], ["C", 0.5, 1.0, 0.4412], ["C", 0.6667, 0.3333, 0.4412], ["C", 0.8333, 0.6667, 0.4412], ["C", 0.8333, 0.1667, 0.4412], ["Si", 1.0, 0.5, 0.3977], ["Si", 0.1667, 0.8333, 0.3977], ["Si", 0.0, 0.0, 0.3977], ["Si", 0.1667, 0.3333, 0.3977], ["Si", 0.3333, 0.6667, 0.3977], ["Si", 0.3333, 0.1667, 0.3977], ["Si", 0.5, 0.5, 0.3977], ["Si", 0.6667, 0.8333, 0.3977], ["Si", 0.5, 1.0, 0.3977], ["Si", 0.6667, 0.3333, 0.3977], ["Si", 0.8333, 0.6667, 0.3977], ["Si", 0.8333, 0.1667, 0.3977], ["C", 0.1667, 0.6667, 0.3833], ["C", 0.3333, 0.0, 0.3833], ["C", 0.1667, 0.1667, 0.3833], ["C", 0.3333, 0.5, 0.3833], ["C", 0.5, 0.8333, 0.3833], ["C", 0.5, 0.3333, 0.3833], ["C", 0.6667, 0.6667, 0.3833], ["C", 0.8333, 0.0, 0.3833], ["C", 0.6667, 0.1667, 0.3833], ["C", 0.8333, 0.5, 0.3833], ["C", 0.0, 0.8333, 0.3833], ["C", 0.0, 0.3333, 0.3833], ["H", 0.1667, 0.6667, 0.3587], ["H", 0.3333, 0.0, 0.3587], ["H", 0.1667, 0.1667, 0.3587], ["H", 0.3333, 0.5, 0.3587], ["H", 0.5, 0.8333, 0.3587], ["H", 0.5, 0.3333, 0.3587], ["H", 0.6667, 0.6667, 0.3587], ["H", 0.8333, 0.0, 0.3587], ["H", 0.6667, 0.1667, 0.3587], ["H", 0.8333, 0.5, 0.3587], ["H", 0.0, 0.8333, 0.3587], ["H", 0.0, 0.3333, 0.3587], ["Si", 0.9993, 0.5006, 0.9992], ["Si", 0.1644, 0.8317, 0.9995], ["Si", 0.9935, 0.9989, 0.9999], ["Si", 0.1618, 0.3301, 0.0002], ["Si", 0.3317, 0.667, 0.9995], ["Si", 0.3307, 0.1665, 0.0017], ["Si", 0.4999, 0.4975, 0.9993], ["Si", 0.6637, 0.8322, 1.0], ["Si", 0.4982, 0.9992, 0.0004], ["Si", 0.6619, 0.3295, 0.0002], ["Si", 0.8283, 0.6641, 0.9997], ["Si", 0.828, 0.165, 0.0013], ["C", 0.1655, 0.6665, 0.0142], ["C", 0.3301, 0.9982, 0.0143], ["C", 0.1622, 0.1649, 0.0144], ["C", 0.3311, 0.4987, 0.0127], ["C", 0.497, 0.8316, 0.0142], ["C", 0.4975, 0.3319, 0.0153], ["C", 0.6646, 0.6653, 0.0144], ["C", 0.8294, 0.9987, 0.0152], ["C", 0.6627, 0.1649, 0.0149], ["C", 0.8317, 0.499, 0.0134], ["C", 0.997, 0.8319, 0.0129], ["C", 0.9977, 0.3337, 0.0143], ["Si", 0.1666, 0.6667, 0.0576], ["Si", 0.3327, 0.9993, 0.0577], ["Si", 0.1654, 0.1664, 0.0578], ["Si", 0.333, 0.4998, 0.0572], ["Si", 0.4994, 0.8328, 0.0576], ["Si", 0.4998, 0.3333, 0.058], ["Si", 0.6665, 0.6663, 0.0576], ["Si", 0.8326, 0.9995, 0.0579], ["Si", 0.6656, 0.1661, 0.0579], ["Si", 0.8332, 0.4999, 0.0573], ["Si", 0.9993, 0.833, 0.0573], ["Si", 0.9998, 0.3337, 0.0577], ["C", 0.1667, 0.5, 0.0721], ["C", 0.3333, 0.8333, 0.0721], ["C", 0.1667, 1.0, 0.0721], ["C", 0.3333, 0.3333, 0.0721], ["C", 0.5, 0.6667, 0.0721], ["C", 0.5, 0.1667, 0.0721], ["C", 0.6667, 0.5, 0.0721], ["C", 0.8333, 0.8333, 0.0721], ["C", 0.6667, 1.0, 0.0721], ["C", 0.8333, 0.3333, 0.0721], ["C", 0.0, 0.6667, 0.0721], ["C", 0.0, 0.1667, 0.0721], ["Si", 0.1667, 0.5, 0.1156], ["Si", 0.3333, 0.8333, 0.1156], ["Si", 0.1667, 1.0, 0.1156], ["Si", 0.3333, 0.3333, 0.1156], ["Si", 0.5, 0.6667, 0.1156], ["Si", 0.5, 0.1667, 0.1156], ["Si", 0.6667, 0.5, 0.1156], ["Si", 0.8333, 0.8333, 0.1156], ["Si", 0.6667, 1.0, 0.1156], ["Si", 0.8333, 0.3333, 0.1156], ["Si", 0.0, 0.6667, 0.1156], ["Si", 0.0, 0.1667, 0.1156], ["C", 0.1667, 0.6667, 0.13], ["C", 0.3333, 0.0, 0.13], ["C", 0.1667, 0.1667, 0.13], ["C", 0.3333, 0.5, 0.13], ["C", 0.5, 0.8333, 0.13], ["C", 0.5, 0.3333, 0.13], ["C", 0.6667, 0.6667, 0.13], ["C", 0.8333, 0.0, 0.13], ["C", 0.6667, 0.1667, 0.13], ["C", 0.8333, 0.5, 0.13], ["C", 0.0, 0.8333, 0.13], ["C", 0.0, 0.3333, 0.13], ["Si", 0.1667, 0.6667, 0.1733], ["Si", 0.3333, 0.0, 0.1733], ["Si", 0.1667, 0.1667, 0.1733], ["Si", 0.3333, 0.5, 0.1733], ["Si", 0.5, 0.8333, 0.1733], ["Si", 0.5, 0.3333, 0.1733], ["Si", 0.6667, 0.6667, 0.1733], ["Si", 0.8333, 0.0, 0.1733], ["Si", 0.6667, 0.1667, 0.1733], ["Si", 0.8333, 0.5, 0.1733], ["Si", 0.0, 0.8333, 0.1733], ["Si", 0.0, 0.3333, 0.1733], ["C", 1.0, 0.5, 0.1877], ["C", 0.1667, 0.8333, 0.1877], ["C", 0.0, 0.0, 0.1877], ["C", 0.1667, 0.3333, 0.1877], ["C", 0.3333, 0.6667, 0.1877], ["C", 0.3333, 0.1667, 0.1877], ["C", 0.5, 0.5, 0.1877], ["C", 0.6667, 0.8333, 0.1877], ["C", 0.5, 1.0, 0.1877], ["C", 0.6667, 0.3333, 0.1877], ["C", 0.8333, 0.6667, 0.1877], ["C", 0.8333, 0.1667, 0.1877], ["Si", 1.0, 0.5, 0.2311], ["Si", 0.1667, 0.8333, 0.2311], ["Si", 0.0, 0.0, 0.2311], ["Si", 0.1667, 0.3333, 0.2311], ["Si", 0.3333, 0.6667, 0.2311], ["Si", 0.3333, 0.1667, 0.2311], ["Si", 0.5, 0.5, 0.2311], ["Si", 0.6667, 0.8333, 0.2311], ["Si", 0.5, 1.0, 0.2311], ["Si", 0.6667, 0.3333, 0.2311], ["Si", 0.8333, 0.6667, 0.2311], ["Si", 0.8333, 0.1667, 0.2311], ["C", 0.1667, 0.6667, 0.2456], ["C", 0.3333, 0.0, 0.2456], ["C", 0.1667, 0.1667, 0.2456], ["C", 0.3333, 0.5, 0.2456], ["C", 0.5, 0.8333, 0.2456], ["C", 0.5, 0.3333, 0.2456], ["C", 0.6667, 0.6667, 0.2456], ["C", 0.8333, 0.0, 0.2456], ["C", 0.6667, 0.1667, 0.2456], ["C", 0.8333, 0.5, 0.2456], ["C", 0.0, 0.8333, 0.2456], ["C", 0.0, 0.3333, 0.2456], ["H", 0.1667, 0.6667, 0.2701], ["H", 0.3333, 0.0, 0.2701], ["H", 0.1667, 0.1667, 0.2701], ["H", 0.3333, 0.5, 0.2701], ["H", 0.5, 0.8333, 0.2701], ["H", 0.5, 0.3333, 0.2701], ["H", 0.6667, 0.6667, 0.2701], ["H", 0.8333, 0.0, 0.2701], ["H", 0.6667, 0.1667, 0.2701], ["H", 0.8333, 0.5, 0.2701], ["H", 0.0, 0.8333, 0.2701], ["H", 0.0, 0.3333, 0.2701], ["Hf", 0.6005, 0.1125, 0.8163], ["O", 0.691, 0.8336, 0.6676], ["Sc", 0.7641, 0.7966, 0.93], ["O", 0.9941, 0.3275, 0.9092], ["O", 0.9382, 0.6475, 0.8292], ["Hf", 0.6403, 0.4581, 0.9328], ["O", 0.2324, 0.3774, 0.7257], ["O", 0.325, 0.1685, 0.9645], ["O", 0.0158, 0.5147, 0.9612], ["Sc", 0.1946, 0.5253, 0.693], ["O", 0.6661, 0.3395, 0.6663], ["O", 0.4152, 0.8504, 0.8914], ["O", 0.4123, 0.0379, 0.7832], ["O", 0.1779, 0.8506, 0.6658], ["O", 0.3306, 0.3606, 0.7785], ["O", 0.1642, 0.8222, 0.961], ["Sc", 0.3075, 0.9536, 0.8644], ["Hf", 0.3292, 0.0043, 0.6926], ["Hf", 0.363, 0.2243, 0.8084], ["O", 0.1149, 0.7884, 0.7819], ["O", 0.9849, 0.159, 0.8539], ["O", 0.8323, 0.6305, 0.7209], ["O", 0.7923, 0.8477, 0.7223], ["Hf", 0.3013, 0.8375, 0.7567], ["Hf", 0.9716, 0.9838, 0.8739], ["O", 0.4754, 0.3339, 0.9032], ["O", 0.1596, 0.6586, 0.9097], ["O", 0.5555, 0.6888, 0.7812], ["Sc", 0.0229, 0.8677, 0.8139], ["O", 0.2983, 0.9954, 0.9103], ["O", 0.696, 0.1428, 0.7749], ["Hf", 0.9474, 0.3086, 0.8629], ["Hf", 0.3665, 0.3479, 0.696], ["O", 0.8367, 0.1499, 0.6678], ["Hf", 0.1236, 0.2141, 0.7597], ["O", 0.0501, 0.0336, 0.7311], ["Hf", 0.3468, 0.8559, 0.9344], ["O", 0.2363, 0.7704, 0.8408], ["O", 0.9066, 0.4806, 0.7837], ["Hf", 0.6375, 0.7706, 0.8211], ["O", 0.8279, 0.1663, 0.9642], ["Hf", 0.9841, 0.672, 0.9283], ["O", 0.7524, 0.3342, 0.7286], ["Hf", 0.168, 0.4885, 0.9331], ["Hf", 0.7629, 0.5423, 0.8027], ["O", 0.846, 0.7401, 0.7821], ["O", 0.4885, 0.9897, 0.9629], ["O", 0.1998, 0.3506, 0.6675], ["Hf", 0.9672, 0.8177, 0.7414], ["O", 0.0464, 0.3195, 0.7832], ["O", 0.8228, 0.9832, 0.9063], ["Hf", 0.4872, 0.4959, 0.8704], ["O", 0.1684, 0.8553, 0.726], ["O", 0.6341, 0.6202, 0.905], ["Hf", 0.378, 0.5577, 0.7583], ["Sc", 0.5446, 0.1828, 0.7481], ["O", 0.8241, 0.66, 0.9605], ["O", 0.1326, 0.968, 0.8531], ["O", 0.9412, 0.1978, 0.7299], ["O", 0.0093, 0.5007, 0.6691], ["O", 0.8489, 0.8715, 0.837], ["O", 0.4412, 0.1205, 0.8406], ["Hf", 0.8882, 0.0374, 0.6976], ["O", 0.4815, 0.0074, 0.6662], ["O", 0.1078, 0.4924, 0.8464], ["O", 0.3341, 0.6584, 0.6658], ["O", 0.0059, 0.0099, 0.6667], ["O", 0.4519, 0.986, 0.7273], ["O", 0.3223, 0.6687, 0.9605], ["O", 0.4648, 0.6591, 0.8501], ["O", 0.582, 0.327, 0.7926], ["O", 0.9526, 0.8183, 0.9068], ["O", 0.9814, 0.0033, 0.9623], ["O", 0.6626, 0.8289, 0.9631], ["O", 0.656, 0.3293, 0.9631], ["Hf", 0.8735, 0.2979, 0.7592], ["O", 0.601, 0.9345, 0.8252], ["Hf", 0.951, 0.1416, 0.9351], ["O", 0.7685, 0.2607, 0.8411], ["O", 0.8154, 0.645, 0.6654], ["O", 0.8246, 0.5031, 0.9109], ["Hf", 0.2963, 0.6604, 0.8695], ["Hf", 0.6823, 0.6729, 0.6957], ["O", 0.5069, 0.5401, 0.7225], ["O", 0.1487, 0.3258, 0.9613], ["O", 0.6398, 0.5706, 0.8353], ["Hf", 0.2983, 0.171, 0.9217], ["O", 0.1158, 0.1432, 0.9068], ["O", 0.3579, 0.3271, 0.8449], ["O", 0.5115, 0.4934, 0.9623], ["O", 0.3068, 0.5086, 0.8983], ["O", 0.2942, 0.6576, 0.7297], ["Hf", 0.0942, 0.6086, 0.8088], ["O", 0.1515, 0.0834, 0.7926], ["Sc", 0.8245, 0.4696, 0.6918], ["O", 0.3979, 0.2074, 0.7215], ["O", 0.5109, 0.5026, 0.6656], ["O", 0.2771, 0.6582, 0.7857], ["O", 0.3324, 0.1737, 0.6655]]}, "definitions": "The barrier for holes is the channel's valence edge less the insulator's, and that for electrons is the insulator's conduction edge less the channel's. By our own rule, the glass's valence edge passes over one filled level for every 20 anions, which in oxides usually puts it 0.2 to 0.7 eV under the highest, and with nitrogen can put it further. Its conduction edge passes over up to as many empty levels that are spread over fewer than ten atoms.", "run_times": ["r²SCAN and HSE06 on the channel's crystal (8 atoms): 8 s on 16 vCPUs (Intel Xeon).", "melt, quench and vibrations of the glass with PET-MAD, 6 runs (87 atoms): 2,039 to 2,196 s each on 4 vCPUs (AMD EPYC).", "r²SCAN relaxation of the glass in the DFT code, 6 runs (87 atoms): 123 to 295 s each on 16 vCPUs (AMD EPYC, Intel Xeon).", "levels of the glass in the DFT code, once with HSE06 and twice with dielectric-dependent PBE0, 6 runs (87 atoms): 292 to 955 s each on 16 vCPUs (AMD EPYC, Intel Xeon).", "melt and quench of the insulator on the channel with PET-MAD, 10 runs (267 atoms): 699 to 1,889 s each on 16 vCPUs (AMD EPYC, Intel Xeon).", "r²SCAN relaxation of the stack in the DFT code, 10 runs (363 atoms): 223 to 394 s each on 16 vCPUs (AMD EPYC, Intel Xeon)."]}